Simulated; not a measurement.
{"formula": "Ga2O3", "space_group": "R-3", "property": "spin–orbit splittings at the band edges", "method": {"name": "r²SCAN with spin–orbit coupling", "program": "dft", "known_error": "In our tests on 11 semiconductors with no atom heavier than tellurium, r²SCAN's split-off energies were typically 5% under the measured ones (in Carrier and Wei, arXiv:cond-mat/0403409), while its gaps are usually too narrow, and its spin splittings have had only one test against measurement (Sakano et al., arXiv:1205.3005)."}, "notes": ["The bands, and so the gap, were made self-consistent with spin–orbit coupling, with no atom moved.", "The crystal has an inversion, which with time reversal keeps every level twofold, so no band's spins are split.", "Coordinates of k are in the reciprocal axes of the conventional cell.", "The remaining notes are on the crystal's structure and ground state.", "The gap in r²SCAN is typically 20 to 30% too narrow, by our tests."], "caution": "The crystal's structure or ground state is in some doubt; see the notes after the results.", "structure": {"cell": {"a": 5.024, "c": 13.85}, "sites": [["Ga", "3a", 0, 0, 0], ["Ga", "3b", 0, 0, 0.5], ["Ga", "6c", 0, 0, 0.2005], ["O", "18f", 0.0145, 0.3133, 0.0913]], "relaxed_in": "r²SCAN", "starting_structure": "a calculated one from the Alexandria database"}, "values": {"r²SCAN_gap_without_the_coupling_eV": 3.53, "r²SCAN_gap_with_the_coupling_eV": 3.53, "valence_top_at": "near k = (0.19, 0.16, 0.11)", "conduction_bottom_at": "Γ", "valence_spin_splitting_meV": 0, "valence_spin_splitting_coefficient_α_eV_Å": 0, "conduction_spin_splitting_meV": 0, "conduction_spin_splitting_coefficient_α_eV_Å": 0}, "measured": ["Measured on Ga2O3 (monoclinic, C2/m): band gap 4.9 eV."], "ground_state": {"method": "r²SCAN", "program": "dft", "energy_above_hull_meV_per_atom": 88, "magnetic_order": "none"}, "notes_on_the_results": {"notes": ["Without the coupling, neither edge is a threefold level that lies clear of the other bands, so no split-off energy is given.", "The remaining notes are on the crystal's structure and ground state.", "The crystal lies 88 meV per atom above another structure of this formula, a measured one (COD 2004987) in space group C2/m."]}, "run_times": {"this_property": ["r²SCAN+SOC single point with band energies (10 atoms, 98 k-points, with a search for the band edges over many further k-points): 7 s on 16 vCPUs (AMD EPYC)."]}}